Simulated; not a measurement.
{"formula": "Sc3Zr5N8", "space_group": "R-3m", "property": "optical response and colour of a metal", "method": {"name": "r²SCAN", "program": "dft", "known_error": "In our tests on 21 metals, its reflectance near 633 nm missed the measured one by 4 percentage points in the median, but by 19 to 28 in copper, TiN and AuAl₂, and in an earlier test by 38 in VN."}, "notes": ["The spectrum is that of independent particles, without local fields or spin–orbit coupling. The free electrons' damping isn't calculated, but taken as 0.1 eV. The transitions between bands are smeared by 0.1 eV, and their lifetimes, which would smooth peaks and dips, are left out.", "A reflectance is a flat surface's at normal incidence, and the colour is that of its mirror reflection in daylight. They and ε are means over polarisations. The film is free-standing and has that mean ε, and the sunlight is AM1.5G. The sphere is far smaller than the wavelength, and a value for a range is a mean over photon energy. The dip is the lowest clear local minimum from 390 to 750 nm, and its place is only rough.", "The lowest plasmon is taken as the first energy at which ε₁ rises through zero with an ε₂ under 2, or under 5 if that zero is sharp. The strongest peak of energy loss can lie far higher."], "structure": {"cell": {"a": 6.433, "c": 15.79}, "sites": [["Sc", "9d", 0.5, 0, 0.5], ["Zr", "3a", 0, 0, 0], ["Zr", "3b", 0, 0, 0.5], ["Zr", "9e", 0.5, 0, 0], ["N", "6c", 0, 0, 0.2498], ["N", "18h", 0.1661, 0.8339, 0.084]], "relaxed_in": "r²SCAN", "starting_structure": "a calculated one from the Alexandria database"}, "values": {"unscreened_plasma_energy_of_free_electrons_eV": 6.58, "least_unscreened_plasma_energy_over_polarisations_eV": 6.31, "polarisation_of_plasmon_and_onset": "none, as they are those of the mean ε", "lowest_plasmon_eV": 2.6, "interband_onset_eV": null, "width_of_clear_window_above_plasmon_eV": 0.17, "reflectance_percent": {"450 nm": 5, "550 nm": 83, "633 nm": 90, "650 nm": 91}, "permittivity_at_633_nm": {"ε1": -7.3, "ε2": 1.2}, "dip_in_reflectance": {"wavelength_nm": 460, "reflectance_percent": 3}, "interband_ε2": {"0.5 eV": 28, "0.75 eV": 15, "1 eV": 5.4, "1.25 eV": 2.7, "1.5 eV": 1.5, "2 eV": 0.58, "3 eV": 1.7, "5 eV": 5.4}, "plasmonic_quality_−ε1/ε2_at_633_nm": 6.1, "colour_CIELAB": {"L*": 91, "a*": -14, "b*": 83, "C*": 85}, "sunlight_absorbed_by_an_opaque_piece_percent": 23, "daylight_through_a_10_nm_film_percent": 85, "width_of_hyperbolic_range_eV": 0.0, "absorption_of_a_small_sphere_in_water_um2_per_um3": {"400 to 700 nm": 50, "700 to 1350 nm": 1.8}, "mean_interband_ε2_from_800_to_2500_nm": 9.5}, "ground_state": {"method": "r²SCAN", "program": "dft", "energy_above_hull_meV_per_atom": 7, "magnetic_order": "none"}, "notes_on_the_results": {"notes": ["The free electrons' plasma energy is 6.58 eV (6.7 across c and 6.3 along c). With the transitions between bands, the lowest plasmon lies at 2.60 eV, where the mean ε₁ rises through zero and ε₂, with the free electrons' part, is 0.54.", "The mean ε₂ of the transitions between bands is already over 1 at 0.3 eV, the lowest energy that is looked at, so no onset is given. But it falls under 1 higher up. Counting only energies below 5 eV, it stays there longest from 1.68 eV, and that stretch ends at 2.77 eV. It stays under 1 from the plasmon up to 2.77 eV, which is a clear window of 0.17 eV.", "At 633 nm, depending on the polarisation, it reflects 92% across c and 87% along c, a contrast of 5 points.", "Between 0.5 and 5 eV, a small sphere of it in water absorbs with its most prominent peak at 2.25 eV, where its cross-section for each volume is 326 μm² per μm³ and ε is −3.5 + 0.65i. The sphere's plasmon needs ε₁ near −3.5 and a small ε₂."]}, "run_times": {"this_property": ["r²SCAN single point with independent-particle optics (16 atoms, 7×7×7 k-mesh, 101 empty bands): 65 min on 4 vCPUs (AMD EPYC)."]}}